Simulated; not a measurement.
{"formula": "BaSn2F6", "space_group": "C2/c", "property": "band gap", "method": {"name": "HSE06, without phonons or spin–orbit coupling, but for the values that name the coupling", "program": "dft"}, "notes": ["The change that spin–orbit coupling makes to the gap is from HSE06 made self-consistent with it."], "structure": {"cell": {"a": 11.524, "b": 9.323, "c": 7.519, "beta": 129.46}, "sites": [["Ba", "4e", 0, 0.1535, 0.25], ["Sn", "8f", 0.1652, 0.4007, 0.0291], ["F", "8f", 0.112, 0.0768, 0.6885], ["F", "8f", 0.1938, 0.3906, 0.4365], ["F", "8f", 0.2481, 0.1611, 0.1347]], "relaxed_in": "r²SCAN", "starting_structure": "a calculated one from the Alexandria database"}, "values": {"band_gap_eV": 4.3, "gap_type": "direct", "valence_top_at": "Γ", "conduction_bottom_at": "Γ", "least_direct_gap_eV": 4.3, "band_gap_with_spin_orbit_eV": 4.29, "least_direct_gap_with_spin_orbit_eV": 4.29}, "ground_state": {"method": "r²SCAN", "program": "dft", "energy_above_hull_meV_per_atom": 30, "band_gap_eV": 3.73, "band_gap_with_spin_orbit_eV": 3.72, "magnetic_order": "none"}, "notes_on_the_results": {"notes": ["The remaining notes are on the crystal's structure and ground state.", "Another structure of this formula, one built by analogy in space group P-1, lies 24 meV per atom below the crystal."], "on_the_method": {"known_error": "In our tests on ten ionic halides to which it gave 4 to 6 eV, HSE06 was 1.1 to 2.6 eV narrower than the measured band gap."}}, "run_times": {"this_property": ["HSE06 single point with band energies (18 atoms, 3×3×3 k-mesh, bands at 4 k-points): 21 s on 16 vCPUs (AMD EPYC).", "HSE06 single point (18 atoms, 16 k-points): 8 s on 16 vCPUs (AMD EPYC).", "HSE06+SOC single point (18 atoms, 16 k-points): 80 s on 16 vCPUs (AMD EPYC).", "Together these used 29 vCPU-minutes."]}}